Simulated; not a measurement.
{"formula": "Ac2NpPuN6", "space_group": "P2_1/c", "property": "band gap", "method": {"name": "HSE06, without phonons or spin–orbit coupling", "program": "dft", "known_error": "We have no test on such magnets, and in our tests on four magnetic dioxides of actinides HSE06 missed the measured gap by 0.3 eV on average."}, "notes": ["The least direct gap is taken within one spin.", "HSE06 with spin–orbit coupling isn't set up here for magnets.", "Coordinates of k are in the reciprocal axes of the conventional cell.", "The remaining notes are on the crystal's structure and ground state.", "A partly filled 5f shell has several states in r²SCAN, and a calculation can end in one that is up to 0.1 eV per atom above the lowest, with another gap and another ranking of the magnetic orders.", "The ground state's moments on neptunium and plutonium are the spins alone, without the orbital moments that spin–orbit coupling brings. The real moments on neptunium and plutonium, and their order, may be quite different, or they may vanish.", "r²SCAN puts the filled 5f levels of neptunium and plutonium too high and the empty ones too low, so the real gap may be much wider than r²SCAN's.", "The ground state's two gaps alone don't show whether spin–orbit coupling has inverted the bands.", "r²SCAN can choose the wrong magnetic order, or give one to a crystal that really has none."], "values": {"band_gap_eV": 1.93, "gap_type": "indirect", "valence_top_at": "Γ", "conduction_bottom_at": "zone-boundary point k = (0.5, 0, 0)", "least_direct_gap_eV": 1.96, "least_direct_gap_at": "Γ", "band_gap_with_spin_orbit_eV": null}, "structure": {"cell": {"a": 6.015, "b": 6.069, "c": 10.376, "beta": 124.33}, "sites": [["Ac", "4e", 0.2584, 0.0275, 0.7539], ["Np", "2a", 0, 0, 0], ["Pu", "2d", 0.5, 0, 0.5], ["N", "4e", 0.1615, 0.0125, 0.2304], ["N", "4e", 0.2873, 0.7002, 0.0369], ["N", "4e", 0.3082, 0.2141, 0.0342]], "relaxed_in": "r²SCAN", "starting_structure": "a calculated one from the Alexandria database"}, "ground_state": {"method": "r²SCAN", "program": "dft", "energy_above_hull_meV_per_atom": 2, "band_gap_eV": 0.67, "band_gap_with_spin_orbit_eV": 0.43, "magnetic_order": "ferrimagnetic"}, "notes_on_the_results": {"notes": ["Both edges belong to the majority spin.", "Spin–orbit coupling, which is left out, splits the 5f bands of neptunium and plutonium, and may change this gap markedly."]}, "run_times": {"this_property": ["HSE06 single point with band energies, 2 runs (20 atoms, 24 k-points, bands at 6 k-points, spin-polarised): 20 to 21 min each on 32 vCPUs (Intel Xeon).", "PBEsol+U single point, 2 runs (20 atoms, 8 k-points, spin-polarised): 1.7 to 1.8 min each on 4 vCPUs (Intel Xeon).", "PBEsol+U search for the lowest filling of the orbitals (20 atoms, 8 k-points, spin-polarised, light settings): 6.0 min on 4 vCPUs (Intel Xeon).", "Together these used 23 vCPU-hours."]}}